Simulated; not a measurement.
{"formula": "MgHfMoO6", "space_group": "P4_2nm", "property": "electronic permittivity and Born charges", "method": {"name": "HSE06 perturbation theory, with the ions held, on the structure from r²SCAN", "program": "dft", "known_error": "In our tests of HSE06 on 19 crystals without moments, the electronic permittivity was typically 2% from the measured one, and at worst 35% too low."}, "notes": ["The indices and the reflectance, at normal incidence, hold well below the gap and above the vibrations, and the polarisability is by Clausius and Mossotti's relation. A single permittivity is a mean over directions, and the single index and the reflectance follow from the mean electronic permittivity. The principal indices are listed lowest first, and the birefringence is their spread.", "Tensors have x along a and y in the plane of a and b, and a Born tensor is that of the atom at its site's listed position, with a row for each direction of the field. An element's sites are numbered in the structure's order.", "The structure's stability wasn't tested in HSE06.", "The values leave out spin–orbit coupling.", "The remaining notes are on the crystal's structure and ground state.", "The gap in r²SCAN is typically 20 to 30% too narrow, by our tests."], "structure": {"cell": {"a": 4.736, "c": 9.207}, "sites": [["Mg", "2a", 0, 0, 0], ["Hf", "2a", 0, 0, 0.3319], ["Mo", "2a", 0, 0, 0.6672], ["O", "4c", 0.1904, 0.1904, 0.5139], ["O", "4c", 0.1921, 0.1921, 0.8217], ["O", "4c", 0.2119, 0.2119, 0.1702]], "relaxed_in": "r²SCAN", "starting_structure": "a calculated one from the Alexandria database"}, "values": {"electronic_permittivity": 4.89, "refractive_index": 2.21, "principal_refractive_indices": [2.188, 2.188, 2.258], "birefringence": 0.07, "reflectance_below_the_gap": 0.142, "electronic_polarisability_Å3_per_formula_unit": 13.9, "electronic_permittivity_tensor": [[4.79, 0, 0], [0, 4.79, 0], [0, 0, 5.1]], "born_charges_e": [{"site": "Mg", "mean": 2.48, "tensor": [[2.4, -0.26, 0], [-0.26, 2.4, 0], [0, 0, 2.62]]}, {"site": "Hf", "mean": 6.09, "tensor": [[5.88, -0.7, 0], [-0.7, 5.88, 0], [0, 0, 6.5]]}, {"site": "Mo", "mean": 8.01, "tensor": [[7.75, -0.73, 0], [-0.73, 7.75, 0], [0, 0, 8.54]]}, {"site": "O1", "mean": -2.57, "tensor": [[-1.85, -0.61, 0.51], [-0.61, -1.85, 0.51], [0.49, 0.49, -4.0]]}, {"site": "O2", "mean": -2.87, "tensor": [[-2.88, -1.54, -1.25], [-1.54, -2.88, -1.25], [-0.95, -0.95, -2.85]]}, {"site": "O3", "mean": -2.85, "tensor": [[-3.28, -1.97, 0.68], [-1.97, -3.28, 0.68], [0.67, 0.67, -1.98]]}]}, "ground_state": {"method": "r²SCAN", "program": "dft", "energy_above_hull_meV_per_atom": 98, "magnetic_order": "none"}, "run_times": {"this_property": ["HSE06 single point (18 atoms, 32 k-points): 35 s on 16 vCPUs (Intel Xeon).", "HSE06 DFPT permittivity and Born charges with their ground state (18 atoms, 32 k-points, further k-points of its own for the field's response): 3.6 min on 16 vCPUs (Intel Xeon).", "Together these used 66 vCPU-minutes."]}}